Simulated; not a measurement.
{"formula": "Zr6MnTe2", "space_group": "P-62m", "property": "magnetic ground state among collinear orders", "method": {"name": "r²SCAN", "program": "dft", "known_error": "On metals of V to Ni other than oxides and halides in our tests, it told rightly whether a magnet has a net moment or is an antiferromagnet in 82 of 96, made strong magnets' net moments 14% too large on average, and gave moments to 13 of 22 that have no magnetic order. Its competing phases and elements may have used any of our builds. Put on one zero, their energies agreed within 0.13 meV per atom in nine of ten, but about one magnetic run in fifty ended in another state."}, "notes": ["The moments are spins alone, and a site's is that within a sphere whose radius is about 0.4 of its atom's shortest bond.", "A label such as Zr1 counts that element's sites, in the structure's order.", "The values with spin–orbit coupling rest on a further run, with no atom moved and the spins started along c. All the others leave it out.", "Moments that are too large can reverse the polarisation's sign, as they do in iron.", "In our tests r²SCAN made most magnetic metals' net moments too large, a few by over half. A weak moment can be several times too large, and even a large one may not be real."], "caution": "Some of these results are doubtful; see the notes after them.", "structure": {"cell": {"a": 7.752, "c": 3.738}, "sites": [["Zr", "3f", 0.4085, 0, 0], ["Zr", "3g", 0.7588, 0, 0.5], ["Mn", "1a", 0, 0, 0], ["Te", "2d", "1/3", "2/3", 0.5]], "relaxed_in": "r²SCAN", "starting_structure": "a calculated one from the Materials Project"}, "values": {"magnetic_order": "ferromagnetic", "kind_of_order_is_decided_in_this_method": true, "net_moment_μB_per_formula_unit": 2.31, "magnetisation_T": 0.14, "site_moments_μB": {"Zr1": 0.06, "Zr2": -0.13, "Mn": 2.75}, "spin_polarisation_at_fermi_level_percent": -10, "with_spin_orbit": {"sizes_of_spin_moments_μB": {"Mn": 2.79}, "net_spin_moment_μB_per_formula_unit": 2.61}, "without_it_on_the_same_k_points": {"sizes_of_spin_moments_μB": {"Mn": 2.79}, "net_spin_moment_μB_per_formula_unit": 2.62}, "list_of_orders": [{"order": "parallel spins", "energy_meV_per_magnetic_atom": 0}, {"order": "spins opposed in none of the Mn–Mn pairs at 3.75 Å and 1/3 at 7.75 Å", "energy_meV_per_magnetic_atom": 11.5}, {"order": "spins opposed in none of the Mn–Mn pairs at 3.75 Å and 2/3 at 7.75 Å", "energy_meV_per_magnetic_atom": 26}, {"order": "spins opposed in half of the Mn–Mn pairs at 3.75 Å and none at 7.75 Å", "energy_meV_per_magnetic_atom": 99}, {"order": "spins opposed in all of the Mn–Mn pairs at 3.75 Å and 2/3 at 7.75 Å", "energy_meV_per_magnetic_atom": 225}]}, "ground_state": {"method": "r²SCAN", "program": "dft", "energy_above_hull_meV_per_atom": 0}, "notes_on_the_results": {"notes": ["By their coarse meshes of k-points, the list's energies can be several meV off.", "The polarisation is averaged over about 0.1 eV, and is negative since it favours the minority spin.", "This is the lowest state found from eight collinear starts. The list's distances and energies, per Mn, are from rougher runs with fewer k-points, on the structure relaxed from parallel spins. With the two compared states relaxed and with the full k-points, the best other state of short period (spins opposed in none of the pairs at 3.75 Å and 2/3 at 7.75 Å) lies 25 meV per Mn higher. An order that turns over less often, as with two layers up and two down, or unevenly, as with one spin in four, lies closer to parallel spins, at +10.8 meV per Mn with the full k-points, but isn't counted as the best other state. The list leaves out further states, from +107 up."]}}